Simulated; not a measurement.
{"formula": "AgCuCdGeSe4", "space_group": "I-4", "property": "shifts of the vibrations at Γ with pressure", "method": {"name": "harmonic modes at Γ, from force constants by displacements in r²SCAN+rVV10, in cells with 1% less and more volume, with the shape and atoms relaxed", "program": "The DFT code, with our own scripts for the modes and their slopes", "known_error": "In our tests on 14 insulators without moments, half of 62 measured slopes, all under 10 cm⁻¹ per GPa, were met within 0.4, and nine in ten within 1.1."}, "notes": ["A Grüneisen parameter is −d ln ν/d ln V, and a slope is that times the frequency over the bulk modulus, both at zero pressure and 0 K.", "Under 50 cm⁻¹ neither a Grüneisen parameter nor a slope counts as a value, since a small error in the forces can change them much.", "In our tests, two codes' Grüneisen parameters differed by up to 0.15 for lines above 170 cm⁻¹, and mostly by up to 0.4 for those from 90 to 150, and none under 90 was compared. For a line near 90 cm⁻¹ that pressure softens fast, they were −5.9 and −4.4.", "Polar modes are taken at their transverse frequencies.", "The remaining notes are on the crystal's structure and ground state.", "r²SCAN+rVV10 puts Cu's and Ag's filled d levels too high, so such a compound's gap is typically 0.6 to 1.1 eV too narrow, and can close."], "values": {"highest_mode_slope_cm-1_per_GPa": 5.7, "highest_mode_gruneisen_parameter": 1.31, "least_gruneisen_parameter_of_modes_from_50_cm-1": -0.3, "modes": [{"frequency_cm-1": 30, "symmetry": "E", "allowed_in": "Raman and infrared", "gruneisen_parameter": null, "slope_cm-1_per_GPa": null, "kinetic_energy_and_motion": "Se 32%, Cd 30%, Ag 29%"}, {"frequency_cm-1": 43, "symmetry": "B", "allowed_in": "Raman and infrared", "gruneisen_parameter": null, "slope_cm-1_per_GPa": null, "kinetic_energy_and_motion": "Ag 55%, Cu 23%, Se 21%"}, {"frequency_cm-1": 65, "symmetry": "B", "allowed_in": "Raman and infrared", "gruneisen_parameter": -0.3, "slope_cm-1_per_GPa": -0.4, "kinetic_energy_and_motion": "Cd 58%, Se 22%, Ge 17%"}, {"frequency_cm-1": 76, "symmetry": "E", "allowed_in": "Raman and infrared", "gruneisen_parameter": 0.0, "slope_cm-1_per_GPa": 0.0, "kinetic_energy_and_motion": "Se 31%, Cu 29%, Ag 19%"}, {"frequency_cm-1": 134, "symmetry": "B", "allowed_in": "Raman and infrared", "gruneisen_parameter": 1.9, "slope_cm-1_per_GPa": 4.2, "kinetic_energy_and_motion": "Cu 39%, Se 30%, Ag 25%"}, {"frequency_cm-1": 136, "symmetry": "E", "allowed_in": "Raman and infrared", "gruneisen_parameter": 1.9, "slope_cm-1_per_GPa": 4.2, "kinetic_energy_and_motion": "Cd 30%, Se 22%, Cu 19%"}, {"frequency_cm-1": 163, "symmetry": "A", "allowed_in": "Raman", "gruneisen_parameter": 1.5, "slope_cm-1_per_GPa": 4.0, "kinetic_energy_and_motion": "Se 100%"}, {"frequency_cm-1": 168, "symmetry": "E", "allowed_in": "Raman and infrared", "gruneisen_parameter": 2.0, "slope_cm-1_per_GPa": 5.5, "kinetic_energy_and_motion": "Se 67%, Ag 16%"}, {"frequency_cm-1": 174, "symmetry": "A", "allowed_in": "Raman", "gruneisen_parameter": 1.5, "slope_cm-1_per_GPa": 4.2, "kinetic_energy_and_motion": "Se 100%"}, {"frequency_cm-1": 183, "symmetry": "B", "allowed_in": "Raman and infrared", "gruneisen_parameter": 1.35, "slope_cm-1_per_GPa": 4.0, "kinetic_energy_and_motion": "Se 71%, Cd 23%"}, {"frequency_cm-1": 190, "symmetry": "E", "allowed_in": "Raman and infrared", "gruneisen_parameter": 2.41, "slope_cm-1_per_GPa": 7.4, "kinetic_energy_and_motion": "Se 58%, Cu 34%; stretches Cu–Se"}, {"frequency_cm-1": 196, "symmetry": "A", "allowed_in": "Raman", "gruneisen_parameter": 1.53, "slope_cm-1_per_GPa": 4.9, "kinetic_energy_and_motion": "Se 100%"}, {"frequency_cm-1": 208, "symmetry": "B", "allowed_in": "Raman and infrared", "gruneisen_parameter": 2.02, "slope_cm-1_per_GPa": 6.8, "kinetic_energy_and_motion": "Se 70%, Cu 25%; stretches Cu–Se"}, {"frequency_cm-1": 251, "symmetry": "E", "allowed_in": "Raman and infrared", "gruneisen_parameter": 1.45, "slope_cm-1_per_GPa": 5.9, "kinetic_energy_and_motion": "Ge 57%, Se 43%; stretches Ge–Se"}, {"frequency_cm-1": 266, "symmetry": "B", "allowed_in": "Raman and infrared", "gruneisen_parameter": 1.31, "slope_cm-1_per_GPa": 5.7, "kinetic_energy_and_motion": "Ge 61%, Se 38%; stretches Ge–Se"}], "bulk_modulus_GPa": 62, "percent_change_of_axes_for_1_percent_of_volume": {"a": 0.28, "c": 0.43}}, "structure": {"cell": {"a": 5.863, "c": 11.303}, "sites": [["Ag", "2a", 0, 0, 0], ["Cu", "2b", 0, 0, 0.5], ["Cd", "2c", 0, 0.5, 0.25], ["Ge", "2d", 0, 0.5, 0.75], ["Se", "8g", 0.2134, 0.2544, 0.6222]], "relaxed_in": "r²SCAN+rVV10", "starting_structure": "a calculated one from the Open Quantum Materials Database"}, "ground_state": {"method": "r²SCAN+rVV10", "program": "dft", "energy_above_hull_meV_per_atom": 13, "magnetic_order": "none"}, "notes_on_the_results": {"notes": ["A separate calculation of its harmonic spectrum, by frozen waves, found no imaginary mode at its own wavevectors."]}, "run_times": {"this_property": ["r²SCAN+rVV10 relaxation in a fixed cell, 5 runs (8 atoms, 200 k-points): from 7 s (2 steps) to 26 s (3 steps) on 16 vCPUs, summing to 71 s.", "r²SCAN+rVV10 finite-difference Γ-point phonons with their ground state, 4 runs (8 atoms): from 3.1 min (200 k-points) to 8.7 min (800 k-points) on 16 vCPUs, summing to 25 min.", "Together these used 7.0 vCPU-hours."]}}